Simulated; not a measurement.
{"property": "how strain changes a hop's barrier", "host": "SiGe ordered as zinc blende", "formula": "SiGe", "defect": "an interstitial Zr", "symbol": "Zr_i", "method": "Plane-wave PAW DFT, in a supercell of 256 sites with one k-point away from Γ, Gaussian smearing of 0.01 eV and no symmetry, at 0 K and without vibrations, dispersion or spin–orbit coupling. The starts are the lowest form and the highest saddle of the lowest path for long-range travel that a search with elastic bands had found in r²SCAN, without strain and with an older build. r²SCAN relaxed the atoms to 0.005 eV/Å without strain, and to 0.01 at each strain of the series. The saddle, to twice those forces, came from a minimum-mode search that tested its curvature and order once but not its ends, and was mostly followed by relaxations across that mode and our own Newton steps along it. HSE06 and PBEsol each moved the atoms again, without strain. Each method has its own lattice and elastic constants, and its cutoff's middle is 450 eV in r²SCAN, 390 eV in HSE06 and 390 eV in PBEsol. Each relaxed cell was searched for lower electronic states, with an open shell's net spin held. A strained one starts from the unstrained structure and magnetic order, so another form may come lower under strain. Dipoles come from the stress less the perfect supercell's, averaged over the defect's own symmetry. Charged formation energies have Kumagai and Oba's correction, with r²SCAN's static permittivity and its slope in the strain. Their dipoles take the band edge's own slope, in place of the program's estimated offset. A barrier is a plain difference of energies.", "known_error": "This kind missed its check against measurements. The main methods missed five measured migration volumes, all small, by 93% of their mean size on average. Only one was in a host with a gap, germanium, where r²SCAN has the right sign but over twice the size. No saddle's anisotropy was checked. A migration volume can depend on the supercell's size, mostly in oxides and Ge. In r²SCAN a larger supercell changed 13 of 77 migration volumes by over 10% and 0.5 Å³, with a median of 19% among those. Ten of them were among the 32 in oxides, and two among the five in Ge.", "definitions": "Strain and stress are positive in tension. The conventional cell's a lies along x and its b in the plane of x and y, and tensors are listed as xx, yy, zz, yz, xz and xy. The elastic dipole is minus the formation energy's slope in the strain, with the atoms' chemical potentials fixed. The relaxation volume is that energy's slope in the pressure, where 1 Å³ is 6.24 meV/GPa. It's the crystal's change of volume at a fixed number of sites. An atom's listed neighbours are only its nearest, and may leave out bonds that are over about a tenth longer. A charged defect's values depend on where its electrons go, and have the Fermi level tied to the valence band's top unless they name the conduction band. Where a strain splits either edge, dipoles and slopes take its mean. The barrier is the saddle's energy over the lowest form's, which needn't lie beside it, and leaves out the defect's formation. The migration dipole is the saddle's less the mean over the lowest form's orientations, and a positive migration volume means that pressure raises the barrier. Under biaxial strain the crystal is a film on the named plane with a free face, and under uniaxial stress a bar along the named direction with free sides, both by linear elasticity. Slopes are for the printed orientation under each equivalent plane or direction. The series takes at each sign the one that lowers the energy most, as if the defect could turn, and does so for the form and the saddle separately, so it gives the easiest copy of this hop, which needn't be enough for long-range travel. The barrier's slopes hold only while a strain splits the lowest form's orientations by less than kT.", "notes": ["By the search, a change of spin on the way could lower the barrier.", "This charge needn't be the stable one at a given Fermi level."], "host_crystal": {"space_group": "F-43m", "a_b_c_Å": {"r²SCAN": [5.547, 5.547, 5.547], "HSE06": [5.551, 5.551, 5.551], "PBEsol": [5.54, 5.54, 5.54]}, "volume_per_atom_Å3": {"r²SCAN": 21.33, "HSE06": 21.38, "PBEsol": 21.25}, "bulk_modulus_GPa": {"r²SCAN": 84, "HSE06": 85, "PBEsol": 81}, "elastic_constants_in_r²SCAN_GPa": {"C11": 149, "C12": 52, "C44": 77}, "band_gap_eV": {"r²SCAN": 0.77, "HSE06": 1.1, "PBEsol": 0.46}, "gap_under_pressure_meV_per_GPa": {"r²SCAN": -17.5, "HSE06": -17.6, "PBEsol": -19.4}}, "lowest_form": {"charge": 1, "net_spin_μB": 3, "structure_in_r²SCAN": {"point_group_within_0.04_Å": "-43m", "in_words": "One Zr lies between the sites, with 4 Si at 2.55 Å and 6 Ge at 2.88 Å. The largest moments, in μB, are 0.97 on Zr, 0.13 on Ge, 0.13 on Ge and 0.13 on Ge.", "nearest_atoms_Å": ["Zr 0.00 0.00 0.00", "Si 1.47 -1.47 -1.47", "Si -1.47 1.47 -1.47", "Si -1.47 -1.47 1.47", "Si 1.47 1.47 1.47", "Ge 0.00 -2.88 0.00", "Ge 2.88 0.00 0.00", "Ge -2.88 0.00 0.00", "Ge 0.00 2.88 0.00", "Ge 0.00 0.00 2.88", "Ge 0.00 0.00 -2.88"]}, "Bader_charges_and_volumes_in_r²SCAN": "Zr +1.18 e and 15.3 Å³; the perfect host's Ge -0.35 e and 23.4 Å³; the perfect host's Si +0.35 e and 19.2 Å³", "elastic_dipole_eV": {"r²SCAN": [10.2, 10.2, 10.2, 0.0, 0.0, 0.0], "HSE06": [9.7, 9.7, 9.7, 0.0, 0.0, 0.0], "PBEsol": [8.7, 8.7, 8.7, 0.0, 0.0, 0.0]}, "relaxation_volume_Å3": {"r²SCAN": 19.3, "HSE06": 18.2, "PBEsol": 17.3}, "relaxation_volume_with_the_Fermi_level_at_the_conduction_band_Å3": {"r²SCAN": 16.5, "HSE06": 15.4, "PBEsol": 14.2}}, "saddle": {"charge": 1, "net_spin_μB": 3, "structure_in_r²SCAN": {"point_group_within_0.04_Å": "m", "in_words": "One Zr lies between the sites, with 3 Si at 2.54 to 2.56 Å and 3 Ge at 2.56 to 2.62 Å. The largest moments, in μB, are 1.01 on Zr, 0.18 on Si, 0.18 on Si and 0.14 on Ge.", "nearest_atoms_Å": ["Zr 0.00 0.00 0.00", "Si -0.81 -2.27 0.81", "Ge 0.71 2.35 -0.71", "Si -0.90 0.76 -2.28", "Si 2.28 0.76 0.90", "Ge -2.39 -0.74 -0.78", "Ge 0.78 -0.74 2.39"]}, "Bader_charges_and_volumes_in_r²SCAN": "Zr +1.19 e and 16.0 Å³", "elastic_dipole_eV": {"r²SCAN": [15.4, 15.7, 15.4, -2.6, 5.6, 2.6], "HSE06": [15.2, 15.5, 15.2, -2.4, 5.4, 2.4], "PBEsol": [13.4, 14.7, 13.4, -2.7, 5.0, 2.7]}, "relaxation_volume_Å3": {"r²SCAN": 29.5, "HSE06": 28.8, "PBEsol": 27.4}, "relaxation_volume_with_the_Fermi_level_at_the_conduction_band_Å3": {"r²SCAN": 26.7, "HSE06": 25.9, "PBEsol": 24.2}}, "hop": {"largest_moves_between_its_ends": "Zr by (-1.4, 1.4, 1.4) Å", "barrier_eV": {"r²SCAN": 2.32, "HSE06": 2.39, "PBEsol": 2.29}, "migration_dipole_eV": {"r²SCAN": [5.3, 5.5, 5.3, -2.6, 5.6, 2.6], "HSE06": [5.5, 5.9, 5.5, -2.4, 5.4, 2.4], "PBEsol": [4.7, 5.9, 4.7, -2.7, 5.0, 2.7]}, "migration_volume_Å3": {"r²SCAN": 10.1, "HSE06": 10.6, "PBEsol": 10.1}, "slopes_of_the_barrier": {"meV_per_%_of_biaxial_strain": {"(0 0 1), (1 0 0)": {"r²SCAN": -70, "HSE06": -75, "PBEsol": -71}, "(0 1 0)": {"r²SCAN": -67, "HSE06": -68, "PBEsol": -49}}, "meV_per_%_of_strain_under_uniaxial_stress": {"[1 1 0], [0 1 -1]": {"r²SCAN": -61, "HSE06": -61, "PBEsol": -62}, "[1 -1 0], [0 1 1]": {"r²SCAN": -7, "HSE06": -11, "PBEsol": -6}, "[1 0 -1]": {"r²SCAN": 26, "HSE06": 23, "PBEsol": 29}, "[1 0 1]": {"r²SCAN": -90, "HSE06": -88, "PBEsol": -76}}}, "classical_rates_with_an_assumed_prefactor_of_1e13_per_s": {"at_400_°C": {"log10_of_hops_per_s": {"r²SCAN": -4.4, "HSE06": -4.9, "PBEsol": -4.2}, "factor_at_1_GPa_of_pressure": {"r²SCAN": 0.34, "HSE06": 0.32, "PBEsol": 0.34}, "range_of_the_methods_in_decades": 0.7}, "at_1000_°C": {"log10_of_hops_per_s": {"r²SCAN": 3.8, "HSE06": 3.5, "PBEsol": 3.9}, "factor_at_1_GPa_of_pressure": {"r²SCAN": 0.56, "HSE06": 0.55, "PBEsol": 0.56}, "range_of_the_methods_in_decades": 0.4}}}, "agreement_of_the_methods": "Each of the defect's volumes and slopes has 3 methods. Of the 11 that aren't close to zero, they agree on every sign, and their range is a median 11% of the largest size.", "series_in_r²SCAN": {"hydrostatic_pressure": {"volume_change_%": [-1.5, 0.0, 1.5], "pressure_GPa": [1.31, 0.0, -1.22], "lowest_form": {"mean_distance_from_Zr_to_its_4_nearest_Si_Å": [2.542, 2.551, 2.56]}, "saddle": {"mean_distance_from_Zr_to_its_3_nearest_Si_Å": [2.546, 2.555, 2.565]}, "barrier_eV": [2.403, 2.323, 2.243]}, "biaxial_strain_on_(0 0 1)_unless_another_is_named": {"strain_%": [-2.0, -1.0, 0.0, 1.0, 2.0], "stress_GPa": [-3.53, -1.7, 0.0, 1.59, 3.07], "volume_change_per_unit_strain": 1.3, "lowest_form": {"mean_distance_from_Zr_to_its_4_nearest_Si_Å": [2.536, 2.543, 2.551, 2.558, 2.566]}, "saddle": {"plane": ["(0 1 0)", "(0 1 0)", null, "(0 0 1)", "(0 0 1)"], "mean_distance_from_Zr_to_its_3_nearest_Si_Å": [2.548, 2.551, 2.555, 2.566, 2.575]}, "barrier_eV": [2.397, 2.375, 2.323, 2.223, 2.086]}, "uniaxial_stress_along_[1 1 0]_unless_another_is_named": {"strain_%": [-1.0, 0.0, 1.0], "stress_GPa": [-1.63, 0.0, 1.55], "volume_change_per_unit_strain": 0.63, "lowest_form": {"mean_distance_from_Zr_to_its_4_nearest_Si_Å": [2.547, 2.551, 2.555]}, "saddle": {"direction": ["[1 0 -1]", null, "[1 0 1]"], "mean_distance_from_Zr_to_its_3_nearest_Si_Å": [2.556, 2.555, 2.56]}, "barrier_eV": [2.293, 2.323, 2.23]}}, "run_times": ["r²SCAN relaxation and search for lower states of the perfect supercell, in the DFT code (256 atoms): 131 s on 32 vCPUs (AMD EPYC).", "r²SCAN relaxation and search for lower states, in the DFT code (257 atoms): 468 s on 32 vCPUs (Intel Xeon).", "r²SCAN relaxations and searches for lower states under strain of the perfect supercell, in the DFT code, 6 runs (256 atoms): 213 to 448 s each on 32 vCPUs (AMD EPYC).", "r²SCAN relaxations and searches for lower states under strain, in the DFT code (257 atoms): 2,386 s on 32 vCPUs (Intel Xeon).", "r²SCAN saddle search and search for lower states, in the DFT code (257 atoms): 5,422 s on 32 vCPUs (Intel Xeon).", "r²SCAN saddle searches and searches for lower states under strain, in the DFT code (257 atoms): 15,617 s on 32 vCPUs (Intel Xeon).", "HSE06 relaxation and search for lower states of the perfect supercell, in the DFT code (256 atoms): 55 s on one H200.", "HSE06 relaxation and search for lower states, in the DFT code (257 atoms): 3,699 s on 32 vCPUs (AMD EPYC 9755).", "HSE06 saddle search and search for lower states, in the DFT code (257 atoms): 4,517 s on 32 vCPUs (AMD EPYC 9755).", "PBEsol relaxation and search for lower states of the perfect supercell, in the DFT code (256 atoms): 169 s on 16 vCPUs (AMD EPYC).", "PBEsol relaxation and search for lower states, in the DFT code (257 atoms): 843 s on 16 vCPUs (AMD EPYC 9755).", "PBEsol saddle search and search for lower states, in the DFT code (257 atoms): 3,620 s on 16 vCPUs (AMD EPYC)."]}